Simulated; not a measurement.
{"formula": "TaN", "space_group": "P-6m2", "property": "core-level binding energy in X-ray photoemission", "of": {"line": "Ta 4f7/2"}, "method": {"name": "HSE06 without the valence electrons' spin–orbit coupling, with a core electron lifted to the Fermi level on one atom in a supercell of 54 atoms, and the valence electrons relaxed (ΔSCF)", "program": "dft", "known_error": "In our tests without moments, this calculation in HSE06 put 15 measured lines of elements past Ti too low by 0.4 to 2.8 eV, so only differences between one element's crystals should be set against measurements."}, "notes": ["By the DFT code's own estimate, its PAW data for the atom with the hole could move these energies by up to 0.25 eV.", "The energies are the calculation's own, with no measured line to set their scale. In the supercell, the DFT code's search for a lower state of the electrons was off. Satellites, vibrations and surfaces are left out.", "The remaining notes are on the crystal's structure and ground state.", "A real form can lie above another if it is made at high pressure or temperature. DFT can also misrank two forms, as r²SCAN puts rutile above anatase, and hcp Co above bcc."], "caution": "Some of these results are doubtful; see the notes after them.", "values": {"binding_energy_from_the_fermi_level_eV": 23.53, "counted_from": "the Fermi level"}, "structure": {"cell": {"a": 2.936, "c": 2.885}, "sites": [["Ta", "1a", 0, 0, 0], ["N", "1d", "1/3", "2/3", 0.5]], "relaxed_in": "r²SCAN", "starting_structure": "a measured one from the Crystallography Open Database"}, "ground_state": {"method": "r²SCAN", "program": "dft", "energy_above_hull_meV_per_atom": 22, "magnetic_order": "none"}, "notes_on_the_results": {"notes": ["The crystal has few states at the Fermi level, so the lifted electron may raise that level in the supercell, and the energy with it. In r²SCAN such crystals' lines lay up to 0.8 eV above those with the electron taken out.", "The same calculation in plain r²SCAN gives 24.02 eV. Part of that difference is the core's own, and alike in all of the element's crystals.", "The energies include −0.07 eV, by which a finer search of the k-points moves their zero in the ground state's own functional.", "The remaining notes are on the crystal's structure and ground state.", "The crystal lies 22 meV per atom above another structure of this formula, a measured one (COD 2106407) in space group P-62m."]}, "run_times": {"this_property": ["HSE06 single point (2 atoms, 12×12×12 k-mesh): 20 s on 16 vCPUs (AMD EPYC).", "HSE06 ΔSCF core-level binding energy from a ground state and a spin-polarised core-hole run (54 atoms, 4×4×4 k-mesh): 18 min on 32 vCPUs (AMD EPYC).", "r²SCAN single point (2 atoms, 12×12×12 k-mesh): 11 s on 4 vCPUs (Intel Xeon).", "r²SCAN ΔSCF core-level binding energy from a ground state and a spin-polarised core-hole run (54 atoms, 4×4×4 k-mesh): 79 s on 16 vCPUs (AMD EPYC).", "Together these used 10 vCPU-hours."]}}